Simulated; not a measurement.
{"formula": "Hf2Pt2AlBi", "space_group": "I-42d", "property": "band gap", "method": {"name": "HSE06, without phonons or spin–orbit coupling, but for the values that name the coupling", "program": "dft", "known_error": "In our tests on nine compounds of Pd, Pt or Ir without moments, none an oxide, fluoride or chloride, HSE06 missed the measured gap by 0.3 eV on average, either way."}, "notes": ["The change that spin–orbit coupling makes to the gap is from HSE06 made self-consistent with it."], "values": {"band_gap_eV": 1.14, "gap_type": "direct", "valence_top_at": "Γ", "conduction_bottom_at": "Γ", "least_direct_gap_eV": 1.14, "band_gap_with_spin_orbit_eV": 1.03, "least_direct_gap_with_spin_orbit_eV": 1.03}, "structure": {"cell": {"a": 6.335, "c": 12.632}, "sites": [["Hf", "8c", 0, 0, 0.245], ["Pt", "8d", 0.2301, 0.25, 0.125], ["Al", "4a", 0, 0, 0], ["Bi", "4b", 0, 0, 0.5]], "relaxed_in": "r²SCAN", "starting_structure": "a calculated one from the Open Quantum Materials Database"}, "ground_state": {"method": "r²SCAN", "program": "dft", "energy_above_hull_meV_per_atom": 0, "band_gap_eV": 0.98, "band_gap_with_spin_orbit_eV": 0.87, "magnetic_order": "none"}, "notes_on_the_results": {"notes": ["The coupling changes the ground state's gap by at most a third, and on average narrows its direct gaps by under a third of the least one, so the bands are taken not to be inverted by it."]}, "run_times": {"this_property": ["HSE06 single point with band energies, 2 runs (12 atoms): 29 s (32 k-points, bands at 4 k-points) and 52 s (75 k-points, bands at 6 k-points) on 16 vCPUs (AMD EPYC).", "HSE06+SOC single point with band energies (12 atoms, 75 k-points, bands at 2 k-points): 4.5 min on 32 vCPUs (AMD EPYC).", "Together these used 2.7 vCPU-hours."]}}